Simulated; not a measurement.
{"material": "amorphous SiO₂/largely crystalline HfO₂ with an oxide layer of 75% Nb and 25% Ba", "family": "dipole layers between amorphous silica and largely crystalline hafnia", "design": {"dopant": "Nb", "codopant": "Ba", "share": 25}, "added_cations_1e14_per_cm2": {"Ba": 1.81, "Nb": 5.44}, "method": "Learned potentials made this structure. NEP89 quenched the two films, and PET-MAD relaxed them, and then, with every mass set to 25 u, melted the middle of the stack at 5000 K, held it at 3200 K for 4.5 ps, cooled it to 1400 K in 9 ps and then to 100 K, and relaxed it. r²SCAN at 500 eV (PAW, Γ point, dipole correction) then relaxed it for up to 12 steps, towards 0.12 eV/Å. Atoms tagged 0 stayed where the potentials put them, and those tagged 2 moved as one body. The undoped stacks' and crystalline oxides' values were calculated beforehand in the DFT code, with the same PAW files. A threshold shift is the vacuum step of a blank, which is the same stack with a layer of HfO₂, less this stack's.", "check_against_measurements": "This method missed its check: for six elements, differences between mean shifts were 0.32 V off, where 0.25 was allowed and predicting no change gives 0.44. That supports a large change's direction, and not its size. The other quantities are unchecked. No measured shift was compared for Ba. No measured shift was compared for Nb.", "limits": "There is no silicon channel, gate metal or fixed charge, and the layer was put at the interface by hand. The potentials have no explicit long-range electrostatics. PET-MAD's energies favour large dipoles more than r²SCAN's do, so it probably exaggerates differences between layers. The slab's free faces can set its gap. The melt's height is fixed by an assumed volume for each oxide, which the added thickness mostly repeats.", "note": "This is one small glass. Its step scatters from glass to glass by 0.6 to 1.2 V, depending on the layer, so only the mean of many is a prediction. A state's shares are as the DFT code divides it among the atoms, and another division would give other shares.", "zero_of_the_shifts": "The blank only adds HfO₂ to HfO₂, which should shift nothing, yet its vacuum step lies 0.26 ± 0.05 V from that of the stack with no layer, for an unknown cause. So the zero of these shifts is unsure by about that much, and those from the blank were mostly more negative than the measured ones.", "threshold_shift_of_all_cells_V": {"mean": -0.672, "standard_error": 0.066, "cells": 127, "mean_from_the_stack_with_no_layer": -0.406}, "r2SCAN": {"vacuum_step_hafnia_less_silica_eV": 0.316, "slab_gap_eV": 2.531, "highest_filled_state_shares": {"O": 0.96, "Si": 0.0, "Hf": 0.04, "Nb": 0.0, "Ba": 0.0}, "lowest_empty_state_shares": {"O": 0.38, "Si": 0.01, "Hf": 0.02, "Nb": 0.59, "Ba": 0.0}, "threshold_shift_V": -1.083, "largest_force_left_eV_per_angstrom": 0.105, "dopants": {"Ba": {"effective_coordination_number": 7.28, "oxygen_bond_angstrom": 2.814, "share_of_its_oxygens_on_Si": 0.5, "share_of_its_oxygens_on_Hf": 0.86}, "Nb": {"effective_coordination_number": 4.02, "oxygen_bond_angstrom": 1.886, "share_of_its_oxygens_on_Si": 0.25, "share_of_its_oxygens_on_Hf": 0.62}}, "Si_O_Si_bridges": 40, "oxygens_on_one_Si": 16, "O_O_bonds": 0}, "structure_from_the_learned_potentials": {"cell_angstrom": [10.5, 10.5, 30.0], "elements": "O Si Si O O Si Si O O Si O O O O O O Si Si O O O O O Si O O O O O Si O O Si Si Si O O O O O Si O Si O O Si O Si O O O O O O Si Si Si O Si O Si O O O O O Si Si Si O O O O O Hf O O O O O Hf O Hf O Hf O O O O Hf O O O O O Hf O Hf Hf O Hf O O Hf Hf O O O O Hf O O Hf O O Hf Hf O Hf Hf O Hf Hf O O O Hf O O O O Hf O Hf O O Hf Hf O O O O O O O Nb O O Nb O Nb Ba Ba O O O O O O O Nb O Nb O Nb O O O O", "tags": "1000100101101101111100110000111110100111001011001001100111001011001001112222122121212212112222211222212112121122122112121111112121122112221111111111111111111111111111111", "positions_angstrom": [[0.835, 5.196, 9.747], [0.858, 0.258, 6.642], [0.683, 7.931, 6.295], [0.767, 7.976, 7.925], [3.335, 6.278, 15.506], [5.648, 7.048, 6.549], [1.409, 3.101, 6.708], [6.242, 3.821, 12.788], [6.904, 7.275, 5.497], [3.692, 0.972, 11.224], [10.274, 10.392, 12.381], [8.52, 2.298, 8.17], [3.974, 2.307, 12.073], [5.086, 0.151, 11.394], [2.857, 6.079, 8.014], [1.03, 1.931, 10.589], [7.949, 7.849, 17.804], [5.415, 4.612, 18.678], [8.799, 8.147, 11.201], [1.815, 8.485, 10.212], [10.346, 3.455, 6.449], [1.143, 9.414, 5.761], [4.788, 2.858, 15.162], [8.924, 9.393, 12.255], [4.306, 6.373, 5.893], [8.108, 4.556, 6.948], [7.948, 8.412, 7.581], [8.141, 2.042, 5.697], [7.68, 10.315, 11.811], [7.919, 2.811, 9.576], [9.504, 5.783, 11.539], [1.814, 6.86, 12.628], [2.58, 7.611, 11.377], [8.178, 8.204, 5.961], [6.586, 0.172, 10.726], [1.36, 10.481, 8.165], [1.685, 6.778, 5.767], [3.415, 1.4, 9.69], [6.469, 9.534, 9.582], [2.334, 0.168, 11.735], [8.206, 0.493, 6.25], [6.148, 6.028, 7.697], [6.199, 5.43, 13.105], [6.993, 0.261, 7.345], [8.689, 4.191, 13.806], [0.764, 0.411, 11.185], [1.627, 2.932, 8.295], [8.802, 3.104, 6.774], [10.449, 10.055, 10.015], [5.395, 8.51, 7.278], [6.852, 3.969, 9.2], [9.192, 3.469, 10.357], [3.219, 6.417, 10.503], [9.749, 0.4, 6.765], [2.838, 5.842, 6.42], [2.271, 2.557, 9.681], [8.255, 6.624, 10.981], [6.97, 6.283, 11.938], [6.639, 9.308, 8.014], [1.596, 1.596, 6.074], [10.302, 4.563, 10.866], [2.412, 4.269, 6.135], [3.675, 8.485, 12.193], [7.028, 1.648, 10.246], [9.667, 7.594, 5.771], [8.064, 9.692, 5.256], [2.47, 5.413, 9.496], [0.899, 9.18, 9.016], [7.376, 5.182, 8.266], [8.095, 6.189, 9.394], [4.592, 5.781, 13.039], [3.033, 3.959, 9.987], [4.583, 6.572, 22.933], [4.253, 8.322, 24.744], [3.105, 10.072, 24.318], [7.062, 4.822, 24.698], [6.855, 8.41, 18.906], [9.506, 8.325, 24.741], [7.105, 10.076, 22.738], [8.606, 2.563, 20.422], [0.441, 1.322, 23.211], [10.389, 2.076, 18.27], [5.698, 4.821, 23.219], [3.71, 1.774, 17.225], [3.108, 3.072, 24.316], [1.81, 4.828, 24.694], [7.729, 8.701, 16.45], [7.111, 6.566, 22.736], [6.383, 1.208, 18.82], [6.704, 10.114, 20.358], [4.581, 3.072, 22.925], [4.579, 10.075, 22.933], [9.832, 6.576, 22.928], [1.808, 1.322, 24.684], [9.505, 4.828, 24.744], [0.023, 10.046, 20.371], [1.316, 6.628, 17.948], [8.361, 6.572, 24.321], [5.696, 1.324, 23.223], [9.503, 1.318, 24.74], [8.359, 3.073, 24.326], [10.22, 4.769, 18.636], [1.855, 3.076, 22.732], [10.397, 3.222, 20.092], [3.341, 2.505, 20.822], [7.111, 3.073, 22.74], [5.722, 1.334, 21.158], [9.831, 3.076, 22.936], [0.506, 1.375, 21.048], [7.327, 4.721, 16.275], [9.825, 10.072, 22.923], [7.064, 8.322, 24.69], [7.367, 9.985, 14.985], [1.855, 10.069, 22.731], [1.86, 6.572, 22.731], [6.783, 3.014, 20.566], [6.587, 6.661, 20.524], [4.25, 1.327, 24.744], [2.66, 2.338, 15.452], [3.107, 6.571, 24.319], [1.949, 3.084, 19.588], [1.919, 1.344, 18.347], [10.35, 6.556, 19.803], [5.371, 4.297, 17.087], [0.3, 4.947, 21.065], [0.374, 8.186, 20.964], [0.446, 4.826, 23.217], [8.469, 6.48, 20.242], [1.812, 8.324, 24.688], [6.551, 1.068, 13.814], [1.04, 10.072, 18.694], [8.359, 10.072, 24.32], [7.062, 1.326, 24.699], [9.653, 2.159, 16.416], [0.642, 5.746, 15.043], [4.252, 4.818, 24.739], [0.445, 8.326, 23.213], [5.694, 8.324, 23.22], [4.645, 3.439, 19.568], [5.832, 8.435, 21.125], [6.986, 4.203, 18.921], [8.591, 10.143, 20.175], [7.432, 2.631, 16.508], [1.902, 3.795, 16.835], [2.52, 3.937, 14.088], [0.708, 5.168, 17.011], [8.639, 8.96, 13.775], [2.767, 8.87, 15.076], [3.858, 9.502, 13.832], [5.113, 6.142, 19.075], [5.72, 1.835, 17.198], [4.72, 7.79, 16.952], [0.313, 9.011, 16.167], [9.423, 4.289, 16.298], [6.632, 5.645, 14.657], [7.441, 6.362, 17.344], [3.597, 0.875, 14.179], [3.223, 0.879, 19.898], [5.881, 0.278, 16.349], [9.502, 7.839, 18.244], [5.306, 2.339, 13.487], [0.591, 4.012, 12.172], [2.903, 5.74, 13.885], [0.366, 2.607, 14.777], [10.415, 4.244, 13.951], [5.502, 8.974, 14.453], [1.375, 1.038, 16.364], [8.952, 0.484, 15.734], [6.028, 4.828, 21.209]]}, "structure_after_r2SCAN": {"cell_angstrom": [10.5, 10.5, 30.0], "elements": "O Si Si O O Si Si O O Si O O O O O O Si Si O O O O O Si O O O O O Si O O Si Si Si O O O O O Si O Si O O Si O Si O O O O O O Si Si Si O Si O Si O O O O O Si Si Si O O O O O Hf O O O O O Hf O Hf O Hf O O O O Hf O O O O O Hf O Hf Hf O Hf O O Hf Hf O O O O Hf O O Hf O O Hf Hf O Hf Hf O Hf Hf O O O Hf O O O O Hf O Hf O O Hf Hf O O O O O O O Nb O O Nb O Nb Ba Ba O O O O O O O Nb O Nb O Nb O O O O", "tags": "1000100101101101111100110000111110100111001011001001100111001011001001112222122121212212112222211222212112121122122112121111112121122112221111111111111111111111111111111", "positions_angstrom": [[0.834, 5.241, 9.802], [0.858, 0.258, 6.642], [0.683, 7.931, 6.295], [0.767, 7.976, 7.925], [3.111, 6.101, 15.849], [5.648, 7.048, 6.549], [1.409, 3.101, 6.708], [6.254, 4.11, 12.701], [6.904, 7.275, 5.497], [3.74, 1.049, 11.239], [10.316, 10.47, 12.336], [8.52, 2.298, 8.17], [4.041, 2.4, 12.048], [5.156, 0.245, 11.46], [2.857, 6.079, 8.014], [1.072, 1.98, 10.577], [8.322, 7.905, 17.646], [5.894, 4.668, 18.507], [8.969, 8.137, 11.1], [1.831, 8.501, 10.194], [10.346, 3.455, 6.449], [1.143, 9.414, 5.761], [4.992, 2.952, 14.982], [9.047, 9.371, 12.181], [4.306, 6.373, 5.893], [8.108, 4.556, 6.948], [7.948, 8.412, 7.581], [8.141, 2.042, 5.697], [7.726, 10.204, 11.768], [7.938, 2.824, 9.582], [9.397, 5.721, 11.589], [1.909, 7.007, 12.64], [2.667, 7.67, 11.353], [8.178, 8.204, 5.961], [6.631, 0.17, 10.739], [1.36, 10.481, 8.165], [1.685, 6.778, 5.767], [3.475, 1.439, 9.685], [6.433, 9.562, 9.572], [2.381, 0.221, 11.7], [8.206, 0.493, 6.25], [6.148, 6.028, 7.697], [6.231, 5.69, 13.143], [6.993, 0.261, 7.345], [8.723, 4.18, 14.081], [0.817, 0.458, 11.155], [1.627, 2.932, 8.295], [8.802, 3.104, 6.774], [10.467, 10.09, 10.001], [5.395, 8.51, 7.278], [6.852, 3.969, 9.2], [9.22, 3.468, 10.343], [3.253, 6.432, 10.499], [9.749, 0.4, 6.765], [2.838, 5.842, 6.42], [2.314, 2.581, 9.666], [8.264, 6.671, 10.961], [6.941, 6.53, 11.913], [6.639, 9.308, 8.014], [1.596, 1.596, 6.074], [10.293, 4.577, 10.902], [2.412, 4.269, 6.135], [3.852, 8.568, 11.984], [7.09, 1.651, 10.286], [9.667, 7.594, 5.771], [8.064, 9.692, 5.256], [2.469, 5.444, 9.511], [0.899, 9.18, 9.016], [7.376, 5.182, 8.266], [8.104, 6.191, 9.381], [4.656, 6.156, 13.343], [3.055, 3.99, 9.954], [5.019, 6.739, 22.819], [4.689, 8.489, 24.63], [3.541, 10.239, 24.204], [7.498, 4.989, 24.584], [7.246, 8.404, 18.78], [9.942, 8.492, 24.627], [7.541, 10.243, 22.624], [9.038, 2.708, 20.318], [0.877, 1.49, 23.098], [10.801, 2.154, 18.257], [6.134, 4.989, 23.106], [4.049, 1.858, 17.074], [3.544, 3.239, 24.202], [2.246, 4.995, 24.58], [7.936, 8.789, 16.334], [7.547, 6.733, 22.622], [6.674, 1.104, 18.611], [7.084, 10.232, 20.224], [5.017, 3.239, 22.811], [5.015, 10.242, 22.82], [10.268, 6.743, 22.814], [2.244, 1.49, 24.57], [9.941, 4.995, 24.631], [0.39, 10.201, 20.301], [1.669, 6.782, 17.962], [8.797, 6.74, 24.207], [6.132, 1.492, 23.109], [9.939, 1.485, 24.626], [8.795, 3.24, 24.212], [10.706, 4.866, 18.513], [2.291, 3.243, 22.618], [10.836, 3.365, 20.033], [3.809, 2.659, 20.718], [7.547, 3.24, 22.626], [6.184, 1.503, 21.022], [10.267, 3.244, 22.822], [0.927, 1.526, 20.948], [7.82, 4.717, 16.053], [10.261, 10.24, 22.809], [7.5, 8.489, 24.576], [7.719, 10.123, 14.903], [2.291, 10.237, 22.617], [2.296, 6.739, 22.618], [7.232, 3.197, 20.502], [6.985, 6.813, 20.368], [4.686, 1.494, 24.63], [2.931, 2.384, 15.322], [3.543, 6.738, 24.205], [2.4, 3.235, 19.516], [2.333, 1.487, 18.292], [10.758, 6.702, 19.69], [5.834, 4.33, 16.909], [0.714, 5.118, 20.955], [0.736, 8.333, 20.853], [0.882, 4.994, 23.103], [8.86, 6.554, 20.078], [2.248, 8.492, 24.574], [6.878, 1.3, 13.65], [1.442, 10.216, 18.642], [8.795, 10.239, 24.206], [7.498, 1.494, 24.585], [10.09, 2.151, 16.408], [0.812, 5.839, 14.904], [4.688, 4.985, 24.625], [0.881, 8.493, 23.099], [6.13, 8.491, 23.106], [5.123, 3.49, 19.383], [6.242, 8.578, 21.01], [7.448, 4.26, 18.773], [8.969, 10.268, 20.012], [7.854, 2.664, 16.443], [2.191, 3.735, 16.767], [2.712, 4.099, 13.996], [1.213, 5.306, 16.935], [8.841, 8.929, 13.698], [3.219, 8.594, 14.83], [4.229, 9.486, 13.652], [5.575, 6.197, 18.866], [6.073, 1.926, 17.086], [5.33, 7.436, 16.486], [0.805, 9.087, 16.19], [9.935, 4.287, 16.234], [6.83, 5.851, 14.638], [7.96, 6.391, 17.107], [3.847, 0.82, 14.088], [3.651, 1.029, 19.813], [6.187, 0.461, 16.079], [9.87, 7.979, 18.074], [5.536, 2.467, 13.327], [0.575, 4.037, 12.208], [2.891, 5.921, 14.052], [0.647, 2.616, 14.643], [10.509, 4.266, 14.032], [5.913, 9.06, 14.198], [1.679, 1.103, 16.294], [9.352, 0.495, 15.685], [6.415, 4.982, 21.076]]}, "run_times": ["melt and quench of 2 cells with the learned potential PET-MAD, 64 runs (169 atoms): 2,236 to 5,344 s each on 4 vCPUs (AMD EPYC, Intel Xeon).", "r²SCAN relaxation, 127 runs (169 atoms): 127 to 1,087 s each on 16 vCPUs (AMD EPYC, Intel Xeon).", "HSE06 single point, 4 runs (169 atoms): 777 to 958 s each on 16 vCPUs (Intel Xeon)."]}